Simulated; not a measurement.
{"formula": "Tl4OF2", "space_group": "I-42m", "property": "refractive index and optical absorption", "method": {"name": "r²SCAN+rVV10 by independent particles, moved to HSE06's gap, without excitons, local fields, phonons or spin–orbit coupling", "program": "dft", "known_error": "In our tests on 54 crystals with direct gaps over 1.2 eV, it missed the refractive index measured below the gap by 3% on average, while Abbe numbers were about a quarter too high, and absorption near the edge was often only half the measured."}, "notes": ["If p, d or f levels of Tl form a band edge, spin–orbit coupling mixes them, which can shrink the spread between polarisations.", "The onsets share the error of HSE06's gap. In our tests on 150 semiconductors to which it gave 1 to 4 eV, HSE06 missed the measured gap by 0.3 eV on average, and was up to about 1 eV too narrow in ionic ones.", "In our tests on five halides of Tl or Pb, HSE06's gap with the coupling was 0.4 to 1.0 eV narrower than the measured one.", "Coordinates of k are in the reciprocal axes of the conventional cell.", "The remaining notes are on the crystal's structure and ground state.", "The gap in r²SCAN+rVV10 is typically 20 to 30% too narrow, by our tests."], "caution": "Some of these results are doubtful; see the notes after them.", "structure": {"cell": {"a": 6.566, "c": 7.297}, "sites": [["Tl", "8i", 0.2517, 0.2517, 0.4132], ["O", "2a", 0, 0, 0], ["F", "4d", 0, 0.5, 0.25]], "relaxed_in": "r²SCAN+rVV10", "starting_structure": "a calculated one from the Alexandria database"}, "values": {"refractive_index_at_long_wavelengths": 2.51, "electronic_permittivity": 6.3, "refractive_index_at_589_nm": 3.12, "refractive_index_at_589_nm_by_polarisation": {"across c": 3.32, "along c": 2.7}, "birefringence_at_long_wavelengths": 0.221, "birefringence_at_589_nm": 0.616, "abbe_number": null, "onset_of_direct_absorption_at_1_per_μm_eV": 2.14, "onset_above_band_gap_eV": 0.57, "onset_of_direct_absorption_at_10_per_μm_eV": 2.39, "direct_absorption_at_589_nm_per_μm": 0, "efficiency_of_an_ideal_solar_cell_0.5_μm_thick_by_direct_absorption_percent": 13.4}, "ground_state": {"method": "r²SCAN+rVV10", "program": "dft", "energy_above_hull_meV_per_atom": 106, "magnetic_order": "none"}, "notes_on_the_results": {"notes": ["Every transition is moved up by 0.47 eV, which makes the least direct gap 2.14 eV, as in HSE06. The band gap in HSE06 is 1.56 eV, and without phonons nothing is absorbed between the two.", "The transition across r²SCAN+rVV10's least direct gap, at a point near k = (0.06, 0, 0.94), is allowed: its Kane energy 2|p|²/m is 1.36 eV, as a mean over polarisations (1.9 across c and 0.21 along c).", "Some polarisation reaches 1 per μm at 2.14 eV, and at 2.41 eV all of them do, a spread of 0.27 eV. By axis, it is first reached at 2.14 eV across c and 2.41 eV along c.", "Up to 9 eV, the mean ε₂, smoothed by 0.1 eV, has peaks of 6.2 at 3.7 eV, 5.6 at 5.4 eV and 5.5 at 6.4 eV.", "The mean index rises by 0.2634 from 656 to 486 nm, for an Abbe number of 8.1, which doesn't count, since the crystal absorbs at or near those wavelengths.", "Sunlight (AM1.5G) offers 26.7 mA/cm² above the band gap of 1.56 eV, of which a film 500 nm thick on a mirror, with no reflection at its front, absorbs 11.7 by direct transitions. With only the radiative loss of a perfect absorber with that gap, a film's efficiency would be 13.4%. With so indirect a gap a real film also absorbs with a phonon's help, as silicon does, and could be far more efficient.", "Spin–orbit coupling, which is left out, narrows the least direct gap by 0.09 eV, and may move the onsets by as much. The absorption at 589 nm could then be much stronger.", "The remaining notes are on the crystal's structure and ground state.", "The crystal's relaxation moved far from the starting structure."]}, "run_times": {"this_property": ["HSE06 single point with band energies (7 atoms, 5×5×5 k-mesh, bands at 5 k-points): 18 s on 16 vCPUs (Intel Xeon).", "r²SCAN+rVV10 single point with independent-particle optics (7 atoms, 5×5×5 k-mesh, 66 bands, k·p interpolation between the k-points): 25 s on 4 vCPUs (Intel Xeon).", "r²SCAN+rVV10 single point with independent-particle optics (7 atoms, 5×5×5 k-mesh, 1 k-point for the optics, 13 empty bands): 14 s on 4 vCPUs (Intel Xeon).", "Together these used 7.4 vCPU-minutes."]}}